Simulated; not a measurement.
{"formula": "TiMoS3", "space_group": "P2_1/m", "property": "plasma frequency and Fermi velocity", "method": {"name": "r²SCAN", "program": "The DFT code and BoltzTraP2 26.3.1", "known_error": "In our tests on 28 metals, its plasma frequencies missed the measured ones by 13% in the median and were mostly too high, most of all in the magnets Fe and FeSn, at 1.7 and 2.6 times the measured."}, "notes": ["BoltzTraP2 interpolated the bands from 885 irreducible k-points. The sums over the Fermi surface are at 300 K, without spin–orbit coupling. The plasma frequency is Drude's, unscreened. All electrons are taken to have one mean free path λ, which isn't calculated. Correlations that make electrons heavier are left out."], "structure": {"cell": {"a": 6.137, "b": 3.286, "c": 8.738, "beta": 105.65}, "sites": [["Ti", "2e", 0.2387, 0.25, 0.4938], ["Mo", "2e", 0.3842, 0.25, 0.8766], ["S", "2e", 0.5205, 0.25, 0.3301], ["S", "2e", 0.7758, 0.25, 0.9915], ["S", "2e", 0.9968, 0.25, 0.6749]], "relaxed_in": "r²SCAN", "starting_structure": "a calculated one from the Materials Project"}, "values": {"plasma_frequency_eV": 2.46, "rms_fermi_velocity_1e5_m_per_s": 3.32, "resistivity_times_mean_free_path_1e-16_ohm_m2": 28.5, "lowest_plasma_frequency_eV": 2.0, "highest_plasma_frequency_eV": 2.7, "resistivity_times_mean_free_path_along_best_axis_1e-16_ohm_m2": 24.3, "resistivity_times_mean_free_path_along_worst_axis_1e-16_ohm_m2": 43.5}, "ground_state": {"method": "r²SCAN", "program": "dft", "energy_above_hull_meV_per_atom": 30, "magnetic_order": "none"}, "notes_on_the_results": {"notes": ["The plasma frequency is 2.70 eV along b, 2.62 at 14° from the normal to the bc plane and 2.00 at 14° from c, with a root mean square of 2.46. On their own k-mesh, these sums have 0.36 states per eV and atom at the Fermi level.", "The resistivity times λ is 43.5 × 10⁻¹⁶ Ω m² at 19° from c and 24.3 across that direction, with a harmonic mean of 28.5."]}, "run_times": {"this_property": ["r²SCAN single point with band energies, 5 runs (10 atoms, 280 k-points): from 7 s (bands at 126 k-points) to 14 s (bands at 320 k-points) on 16 vCPUs (AMD EPYC), summing to 60 s.", "BoltzTraP2, band interpolation and Boltzmann transport, 3 runs (10 atoms, 5 bands): from 2 s (126 irreducible k-points) to 4 s (885 irreducible k-points) on 4 vCPUs (AMD EPYC), summing to 8 s.", "Together these used 17 vCPU-minutes."]}}